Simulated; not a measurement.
{"formula": "K2NaCoH6", "space_group": "Fm-3m", "property": "Bader charges", "method": {"name": "r²SCAN, with Bader's analysis of the density", "program": "our DFT code", "known_error": "In our tests on over 100 crystals, our DFT code's and VASP's mean charges of an element differed by 0.01 e in the median, and by about 0.3 e at most, in perchlorates, where our DFT code's match a calculation with all the electrons."}, "notes": ["A Bader charge is not an oxidation state: in a salt it's usually smaller, and in an alloy it also counts how the atoms share the space.", "Our own script averages the atoms' charges, and gives any maximum of the density on a bond between two like atoms of a non-metal or metalloid to those atoms.", "The remaining notes are on the crystal's structure and ground state.", "The gap in r²SCAN is typically 20 to 30% too narrow, by our tests."], "values": {"mean_charges_e": {"K": 0.78, "Na": 0.84, "Co": 0.52, "H": -0.49}, "mean_basin_volumes_Å3": {"K": 19.4, "Na": 10.0, "Co": 11.5, "H": 9.9}}, "structure": {"cell": {"a": 7.83}, "sites": [["K", "8c", 0.25, 0.25, 0.25], ["Na", "4a", 0, 0, 0], ["Co", "4b", 0.5, 0.5, 0.5], ["H", "24e", 0.2998, 0, 0]], "relaxed_in": "r²SCAN", "starting_structure": "a calculated one from the Open Quantum Materials Database"}, "ground_state": {"method": "r²SCAN", "program": "our DFT code", "energy_above_hull_meV_per_atom": 3, "magnetic_order": "none"}, "run_times": {"this_property": ["Our DFT code, r²SCAN single point with Bader charges (10 atoms, 7×7×7 k-mesh): 4 s on 4 vCPUs (AMD EPYC)."]}}